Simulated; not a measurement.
{"formula": "LaMn2SiN", "space_group": "Cmcm", "property": "magnetic ground state among collinear orders", "method": {"name": "r²SCAN", "program": "dft", "known_error": "On insulators without a U in our tests, it told rightly whether a magnet has a net moment or is an antiferromagnet in 124 of 135, missed measured ordered moments by 0.4 μB on average, and gave an order to 9 of 22 that really have none. Its competing phases and elements may have used one too. Put on one zero, their energies agreed within 0.13 meV per atom in nine of ten, but about one magnetic run in fifty ended in another state."}, "notes": ["The moments are spins alone, and a site's is that within a sphere whose radius is about 0.4 of its atom's shortest bond."], "caution": "Some of these results are doubtful; see the notes after them.", "structure": {"cell": {"a": 3.879, "b": 11.38, "c": 7.267}, "sites": [["La", "4c", 0, 0.4565, 0.25], ["Mn", "8f", 0, 0.1646, 0.0574], ["Si", "4c", 0, 0.731, 0.25], ["N", "4a", 0, 0, 0]], "relaxed_in": "r²SCAN", "starting_structure": "a calculated one, made by putting other elements into a structure from the Materials Project or the Crystallography Open Database and relaxing it with the learned potential PET-OMat"}, "values": {"magnetic_order": "antiferromagnetic", "kind_of_order_is_decided_in_this_method": true, "net_moment_μB_per_formula_unit": 0.0, "site_moments_μB": {"Mn": [2.96, -2.96]}, "list_of_orders": [{"order": "the ground state's order (spins opposed in all of the Mn–Mn pairs at 2.80 Å, all at 2.87 Å, all at 3.84 Å and none at 3.88 Å)", "energy_meV_per_magnetic_atom": -232}, {"order": "spins opposed in none of the Mn–Mn pairs at 2.80 Å, all at 2.87 Å, all at 3.84 Å and none at 3.88 Å", "energy_meV_per_magnetic_atom": -215}, {"order": "spins opposed in none of the Mn–Mn pairs at 2.80 Å, none at 2.87 Å, all at 3.84 Å and none at 3.88 Å", "energy_meV_per_magnetic_atom": -117}, {"order": "spins opposed in all of the Mn–Mn pairs at 2.80 Å, all at 2.87 Å, none at 3.84 Å and none at 3.88 Å", "energy_meV_per_magnetic_atom": -101}, {"order": "parallel spins", "energy_meV_per_magnetic_atom": 0}]}, "ground_state": {"method": "r²SCAN", "program": "dft", "energy_above_hull_meV_per_atom": 0}, "notes_on_the_results": {"notes": ["By their coarse meshes of k-points, the list's energies can be several meV off.", "Spins are opposed in all of the Mn–Mn pairs at 2.80 Å and in all at 2.87 Å. The pairs that N bridges at over 140° are Mn–N–Mn at 3.84 Å (180°), all opposed.", "This is the lowest state found from 21 collinear starts. The list's distances and energies, per Mn, are from rougher runs with fewer k-points, on one structure close to the final one. With the two compared states relaxed and with the full k-points, this state lies 189 meV per Mn below parallel spins. The list leaves out further states, from −59 up.", "Calculated moments can open a gap as narrow as this crystal's in one that is really a metal, as r²SCAN's do in TaSe₂, though a real gap may also be wider."]}}